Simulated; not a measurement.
{"fragment": "HF", "formula": "HF", "covered_by": "F*, 14 in the cell, or 13.9 a nm²", "face": "Rh(111)", "about": "Part of a network of reactions for the thermal atomic layer deposition of Rh on itself. The slab was cut from the crystal at rev-vdW-DF2's lattice (a = 3.811 Å), and is 6.6 Å thick, with its lowest 50% of atoms held. In rev-vdW-DF2's tests of this slab with Cl, CO and an adatom, a finer k-mesh than the energies' moved an energy of adsorption by up to 0.01 eV (0.6%), a wider cell (where the site was the same) by 0.04 eV (2.1%), and more held layers by 0.06 eV (3.0%), where the percentages are of those energies' mean size. The clean slab has no moment in rev-vdW-DF2, but r²SCAN+rVV10 has a magnetic state that is 3 meV an atom lower, which isn't used.", "method": "Plane-wave PAW DFT in our DFT code. rev-vdW-DF2 made the structures and vibrations, from starts that learned potentials proposed, and r²SCAN+rVV10, optB88-vdW and RPBE are single points on those structures. optB88-vdW is close kin to rev-vdW-DF2, so their agreement shows little. RPBE has no dispersion, so it binds large fragments too weakly, to the slab and to each other. A star marks what is adsorbed. Energies are electronic, with no zero-point energy unless they say so. PET-MAD ran with D3 dispersion. The slab is Rh64, with its lowest 32 atoms held, in a cell of 1.01 nm² by 22.5 Å, with a dipole correction. Its k-mesh is 2×2 shifted for structures and 3×3 shifted for energies, which are extrapolated from a Gaussian smearing of 0.2 eV. Each energy had a search for lower electronic states. rev-vdW-DF2's also tested for a magnet, and the other methods have spin only where it found one. In a bond or a structure the slab's atoms are marked (s) and the layer's (l), and z is from the slab's highest atom under the layer alone. Atoms count as bonded within 1.22 times the sum of their covalent radii plus 0.1 Å, and hollows of different stacking aren't told apart. Wavenumbers are with the slab held still, so by the reduced mass the stretch of a bond to one of its atoms is too low, by up to about half where that atom is much the lighter. The layer is held still too, so the stretch of a heavy atom's bond to one of its light atoms can be several times too low. The layer's copies are spectators, and whatever the equation names is added to them. Every structure has that same count, which stay whole on the slab but are arranged anew, and its energy is taken against the layer alone, as its own search arranged it, which needn't be the lowest way. What is added can squeeze the spectators into the rest of a small cell, which can cost more than on a wide face at this coverage. Only a metal atom that is added, bare or in a complex, may bond to spectators, and not if one of its ligands is their like. Any other bond to one counts as another species, and so as another step. Whether such a layer would form, or last at a process's temperature, isn't tested here.", "the_layer_alone_in_rev-vdW-DF2": {"copies_by_their_bonds": {"F to 1 Rh": 5, "F to 2 Rh": 5, "F to 3 Rh": 4}}, "known_errors": ["Against 9 binding energies of H, O and small molecules on Ru, Rh and Ir, derived from measurements, the mean absolute error was 0.33 eV (29% of the mean size) in rev-vdW-DF2, 0.49 (43%) in r²SCAN+rVV10, 0.33 (29%) in optB88-vdW and 0.29 (25%) in RPBE. In rev-vdW-DF2, all of them were too strong. RPBE's error is mostly that of NH₃ and two alkanes, which it binds too weakly or not at all. In rev-vdW-DF2, 7 differences between them of over 0.2 eV (0.61 on average) were 25% off, and 100% had the right sign. So rev-vdW-DF2 missed our pass mark (0.2 eV and 25%, with differences under 50% off and 85% right in sign). Trends between faces are barely tested. No measured case had a halogen, a precursor or a large ligand, or was on Mo or a compound.", "That check is of clean faces. Among spectators only two values were checked, water's binding among O on Ru and CO's barrier to burning among O on Rh (with 0.44 of a layer, against the measured 0.5), and the mean absolute error was 0.18 eV (20% of the mean size) in rev-vdW-DF2, 0.33 (37%) in r²SCAN+rVV10, 0.18 (21%) in optB88-vdW and 0.27 (30%) in RPBE. These are too few for a pass.", "A lower arrangement may exist. A fragment that is no step's reactant has seldom had such a start.", "Of 161 random states and tops on covered faces, a search twice as long from another seed found one lower by over 0.1 eV for 29 (18%), by 1.12 eV at most, and only a higher one for 25. It found one for 1 of the 2 that had none.", "In 14 random cases with no spin in the narrower cells, VASP's r²SCAN+rVV10 gave the saddles' heights over their two ends within 0.008 eV of this program's on average (1.0% of their mean size), and 0.04 eV at worst."], "search": "The learned potential PET-MAD relaxed 56 starts, and then 32 changes to the lowest. Some were set aside, as it bonded to a spectator (5 starts). Another learned potential relaxed the lowest again. DFT relaxed 6 of the proposed structures. The given state is from one in which it was laid on top of the layer.", "reaction": "HF(g) → HF*", "its_energy_eV": {"covered": {"rev-vdW-DF2": -0.17, "r²SCAN+rVV10": -0.24, "optB88-vdW": -0.21, "RPBE": -0.01, "range": "0.23 eV, 146% of their mean size (0.07 eV without RPBE)", "signs": "too near zero to tell"}, "clean": {"rev-vdW-DF2": -0.19, "r²SCAN+rVV10": -0.25, "optB88-vdW": -0.21, "RPBE": -0.05}}, "rise_from_the_clean_face_eV": {"rev-vdW-DF2": 0.01, "r²SCAN+rVV10": 0.01, "optB88-vdW": 0.0, "RPBE": 0.04, "range": "0.04 eV, of values near zero (0.01 eV without RPBE)", "signs": "too near zero to tell"}, "in_rev-vdW-DF2": {"bonded": "it lies clear of the slab", "bonded_on_the_clean_face": "no bond to the slab", "bonds_to_the_slab_Å": "none, and the nearest contact is 3.59 Å", "own_bonds_Å": {"F1–H2": 0.94}, "bader_charge_e": 0.01, "bader_charges_e": {"F1": -0.7, "H2": 0.7}, "work_function_eV": {"the_layer_alone": 8.38, "with_it": 8.86}, "wavenumbers_cm-1": "39 44 94 284 381 3801", "to_the_nearest_spectators_Å": ["H2–F(l) 1.92", "H2–F(l) 2.56", "F1–F(l) 2.93"], "structure_Å": "F1 0.00 0.00 3.97; H2 -0.69 0.05 3.33; F(l) -1.78 -0.37 1.81; F(l) -0.37 2.06 1.78; F(l) 0.43 -1.57 1.53"}, "doubts": ["Some of these results are doubtful; see the notes after them."], "notes_on_the_results": {"doubts": ["In rev-vdW-DF2 1 of 6 starts of HF* didn't stay as they were. The lowest of those became F* + H*, 0.40 eV above the given state, which may be short-lived."]}, "run_times": ["a search for a fragment's layers with the learned potential PET-MAD (88 atoms): 1,709 s on 16 vCPUs (AMD EPYC).", "anneals by molecular dynamics, and relaxations with a learned potential, and not DFT (78 atoms): 141 s on one shared H100.", "relaxations with a learned potential, and not DFT, 2 runs (78 to 80 atoms): 2 s each on one shared H100.", "rev-vdW-DF2 relaxation of a slab in our DFT code, 10 runs (78 to 80 atoms): 59 to 447 s each on 16 vCPUs (AMD EPYC, Intel Xeon).", "rev-vdW-DF2 single point on a slab in our DFT code, with a search for lower electronic states, 3 runs (78 to 80 atoms): 27 to 622 s each on 16 vCPUs (AMD EPYC).", "a search for a fragment's poses with the learned potential PET-MAD (66 atoms): 95 s on 16 vCPUs (AMD EPYC).", "a search for a fragment's poses among spectators with the learned potential PET-MAD (80 atoms): 221 s on 16 vCPUs (AMD EPYC).", "r²SCAN+rVV10 single point on a slab in our DFT code, with a search for lower electronic states, 2 runs (78 to 80 atoms): 136 to 231 s each on 16 vCPUs (AMD EPYC, Intel Xeon).", "optB88-vdW single point on a slab in our DFT code, with a search for lower electronic states, 2 runs (78 to 80 atoms): 52 to 81 s each on 16 vCPUs (AMD EPYC, Intel Xeon).", "RPBE single point on a slab in our DFT code, with a search for lower electronic states, 2 runs (78 to 80 atoms): 30 to 39 s each on 16 vCPUs (AMD EPYC).", "rev-vdW-DF2 force constants of an adsorbate by finite differences in our DFT code (80 atoms): 275 s on 16 vCPUs (Intel Xeon)."]}